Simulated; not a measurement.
{"formula": "Ba3CrSn2O9", "space_group": "C2/m", "property": "orbital make-up of the electronic states", "method": {"name": "r²SCAN+U (U = 1 eV on Cr), with Löwdin's projections of the states", "program": "our DFT code", "known_error": "In our tests on eleven compounds of Cr to Ni, VASP's U, which acts on other orbitals than our DFT code's, gave the d states 1 to 9 points more of the valence edge, in one made the lowest empty state another band's, and moved the d states' centre up by up to 0.4 eV and the anion's p down by up to 0.6 in the five where those were compared, while another choice of orbitals often changes a share by 10 to 60% of itself."}, "notes": ["Our DFT code projects the states on free atoms' orbitals, made orthogonal by Löwdin's method, and our own script averages over energy, so counts and shares are approximate.", "A shell's centre is the mean energy of the middle 80% of its filled states, over all its element's atoms, and its marks are the means around their 10% and 90% points. Its count includes its share of the bonds, so a formally empty shell has one too.", "What a shell has below the lowest energy that is counted, as in the 2s bands of N, O and F, is left out, so its count can be short.", "Energies are from the valence-band top, and states are counted down to −12 eV, or −17 for Ba 5p and Sn 5s. A shell may have gaps between its marks, so its centre is a mean and needn't be a level. Weight in a distant band can pull a mark far out, and the centre too.", "The U lowers the filled states of the shell that it acts on and raises the empty ones, so these figures depend on its size.", "The shares of the highest filled and the lowest empty state are means over any states that are degenerate with them. Those within 0.3 eV can differ, since a flatter band nearby can outweigh that state.", "The rest of the states lies in shells that aren't named, such as most elements' outer s, or in no orbital, as between the atoms. Most metals' empty p shells aren't projected on, so their neighbours' counts and shares take in part of that weight.", "The empty d shell of Ba is projected on for the shares, and not for the counts.", "The d shell of Ba is wide enough to take in part of the neighbours' states, so its weight in the filled states can be too high.", "These states are calculated without spin–orbit coupling, which would split Ba 5p and Sn 5p.", "The remaining notes are on the crystal's structure and ground state.", "r²SCAN+U can choose the wrong magnetic order, or give one to a crystal that really has none.", "With a U, an order of the d orbitals can distort a crystal far more than it really does."], "caution": "The crystal's structure or ground state is in some doubt; see the notes after the results.", "structure": {"cell": {"a": 9.989, "b": 5.724, "c": 7.039, "beta": 90.59}, "sites": [["Ba", "2a", 0, 0, 0], ["Ba", "4i", 0.3322, 0, 0.6633], ["Cr", "2c", 0, 0, 0.5], ["Sn", "4i", 0.3335, 0, 0.1722], ["O", "2b", 0, 0.5, 0], ["O", "4e", 0.25, 0.25, 0], ["O", "4i", 0.1665, 0, 0.3399], ["O", "8j", 0.0775, 0.2393, 0.6597]], "relaxed_in": "r²SCAN+U (U = 1 eV on Cr)", "starting_structure": "a calculated one, made by putting other elements into a structure from the Materials Project or the Crystallography Open Database and relaxing it with the learned potential PET-OMat"}, "values": {"filled_shells": {"Ba 5p": {"electrons_per_atom": 5.9, "centre_eV": -10.4, "lower_mark_eV": -10.7, "upper_mark_eV": -8.9}, "Cr 3d": {"electrons_per_atom": 4.0, "centre_eV": -2.91, "lower_mark_eV": -4.7, "upper_mark_eV": -0.2}, "Sn 5s": {"electrons_per_atom": 0.6, "centre_eV": -7.02, "lower_mark_eV": -8.1, "upper_mark_eV": -5.3}, "Sn 5p": {"electrons_per_atom": 0.9, "centre_eV": -4.32, "lower_mark_eV": -7.2, "upper_mark_eV": -2.0}, "O 2p": {"electrons_per_atom": 5.2, "centre_eV": -2.14, "lower_mark_eV": -5.2, "upper_mark_eV": -0.7}}, "shares_within_0.3_eV_of_the_valence_band_top_percent": {"O 2p": 57, "Cr 3d": 35, "Ba 5d": 3, "the rest": 4}, "shares_within_0.3_eV_of_the_conduction_band_bottom_percent": {"Cr 3d": 62, "O 2p": 31, "Ba 5d": 3, "the rest": 3}, "shares_of_the_highest_filled_state_percent": {"O 2p": 59, "Cr 3d": 35, "Ba 5d": 2, "the rest": 4}, "shares_of_the_lowest_empty_state_percent": {"Cr 3d": 65, "O 2p": 26, "Ba 5d": 4, "Sn 5p": 1, "the rest": 4}}, "ground_state": {"method": "r²SCAN+U", "program": "our DFT code", "energy_above_hull_meV_per_atom": 55, "magnetic_order": "antiferromagnetic"}, "notes_on_the_results": {"notes": ["The highest energy at which Ba 5p holds most of the states is −10.07 eV, and the next band begins 1.60 eV above that.", "The remaining notes are on the crystal's structure and ground state.", "The crystal's relaxation began in space group P-3m1 with 15 atoms in the primitive cell, and didn't keep that symmetry.", "The electrons with a U may settle in several states, and this is the lowest that a search found in this cell.", "In our tests on oxides of tetravalent or pentavalent Cr, so narrow a gap in r²SCAN with a U was typically a quarter of HSE06's. So it may be several times too narrow, though the only one that we could set against measurement was too wide."]}, "run_times": {"this_property": ["Our DFT code, r²SCAN+U single point with density of states, 2 runs (30 atoms, 60 k-points, 480-point k-mesh for the density of states, spin-polarised): 4.2 to 4.5 min each on 16 vCPUs (AMD EPYC).", "Of these, the runs added for the analysis of the shells (methods run: r²SCAN+U) used 67 vCPU-minutes.", "Of these, the runs added for the analysis of the band edges (methods run: r²SCAN+U) used 71 vCPU-minutes.", "A calculation may also rest on runs that weren't added for it."]}}